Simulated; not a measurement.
{"formula": "Cr2TiTe4", "space_group": "Cm", "property": "relaxed structure and formation energy", "method": {"name": "r²SCAN", "program": "dft", "known_error": "On magnetic metals in our tests, it missed measured formation enthalpies by 0.08 eV per atom and volumes by 2% on average. Its competing phases and elements may have used any of our builds. Put on one zero, their energies agreed within 0.13 meV per atom in nine of ten, but about one magnetic run in fifty ended in another state."}, "notes": ["A learned potential took the relaxation's first steps, and DFT finished it. No distortion of lower symmetry was looked for, except any that an order of spins or orbitals brings, so the crystal may be unstable against one.", "The values with spin–orbit coupling rest on a further run, with no atom moved and the spins started along c. All the others leave it out.", "The hull is built from a list of measured and predicted phases of these elements, in the same method. Most of those were relaxed by a learned potential and then loosely by DFT, which in a few left the potential's cell as it was.", "In our tests the cohesive energies of 22 transition metals missed by 0.4 eV per atom on average, and a compound carries its elements' errors in proportion.", "The states at the Fermi level are averaged over about 0.1 eV.", "A label such as Cr1 counts that element's sites, in the structure's order.", "The relaxed crystal is itself among the listed phases, one from the Materials Project.", "r²SCAN can give a metal moments that are too large, or that the real one lacks, and can choose the wrong order."], "values": {"formation_energy_eV_per_atom": -0.59, "energy_above_hull_meV_per_atom": 22, "cohesive_energy_eV_per_atom": 3.55, "band_gap_eV": 0.0, "states_at_fermi_level_per_eV_per_atom": 0.35, "unenhanced_sommerfeld_coefficient_mJ_per_K2_per_mol_of_atoms": 0.82, "density_g_per_cm3": 6.21, "volume_Å3_per_atom": 25.31, "magnetic_order": "ferromagnetic", "kind_of_order_is_decided_in_this_method": true, "net_moment_μB_per_formula_unit": 8.0, "formation_energy_with_spin_orbit_eV_per_atom": -0.582, "band_gap_with_spin_orbit_eV": 0.0, "states_at_fermi_level_with_spin_orbit_per_eV_per_atom": 0.36, "dimensions_of_bonding": 3, "is_polar": true, "nearest_neighbours_Å": {"Ti–Te": 2.72, "Cr–Te": 2.76}, "neighbours": {"Cr1 and Cr2": "6 Te at 2.76 to 2.86 Å [CrTe₆ octahedron, angles 82 to 96°]", "Ti": "6 Te at 2.72 to 2.93 Å [TiTe₆ octahedron, angles 80 to 98°]", "Te1": "2 Ti at 2.75 Å and 2 Cr at 2.78 and 2.81 Å", "Te2": "1 Ti at 2.72 Å and 3 Cr (2 at 2.76 and 1 at 2.81 Å)", "Te3": "4 Cr (2 at 2.83 and 2 at 2.86 Å) and 1 Ti at 2.93 Å", "Te4": "3 Cr (1 at 2.82 and 2 at 2.84 Å) and 2 Ti at 2.89 Å"}, "shortest_distances_of_other_pairs_Å": {"Cr–Ti": 3.31, "Cr–Cr": 3.34, "Ti–Ti": 3.96}, "lowest_mixture_of_other_formulas": [{"formula": "Cr3Te4", "space_group": "C2/m", "share_of_atoms": 0.5, "formation_energy_eV_per_atom": -0.462, "structure_is_from": "the Materials Project"}, {"formula": "CrTi2Te4", "space_group": "C2/m", "share_of_atoms": 0.5, "formation_energy_eV_per_atom": -0.745, "structure_is_from": "the Materials Project"}], "energy_above_that_mixture_meV_per_atom": 14}, "structure": {"cell": {"a": 14.404, "b": 3.962, "c": 6.954, "beta": 116.76}, "sites": [["Cr", "2a", 0, 0, 0], ["Cr", "2a", 0.2586, 0, 0.2837], ["Ti", "2a", 0.5142, 0, 0.5729], ["Te", "2a", 0.1422, 0, 0.8324], ["Te", "2a", 0.3742, 0, 0.7347], ["Te", "2a", 0.6236, 0, 0.3049], ["Te", "2a", 0.8936, 0, 0.2552]], "relaxed_in": "r²SCAN", "before_relaxation": {"source": "a calculated one from the Alexandria database", "space_group": "Cm", "cell": {"a": 14.309, "b": 3.921, "c": 6.911, "beta": 116.92}, "sites": [["Cr", "2a", 0, 0, 0], ["Cr", "2a", 0.2588, 0, 0.2916], ["Ti", "2a", 0.51, 0, 0.5808], ["Te", "2a", 0.1439, 0, 0.8398], ["Te", "2a", 0.3682, 0, 0.7407], ["Te", "2a", 0.6213, 0, 0.3106], ["Te", "2a", 0.8926, 0, 0.259]]}}, "notes_on_the_results": {"notes": ["Through its 6 Te, Cr1 shares a face with 1 Cr, edges with 2 Cr and 4 Ti, and corners with 6 Cr (Cr–Te–Cr 129 to 131°). Through its 6 Te, Cr2 shares faces with 1 Cr and 1 Ti, edges with 2 Cr, and corners with 6 Cr (Cr–Te–Cr 129 to 131°) and 6 Ti. Through its 6 Te, Ti shares a face with 1 Cr, edges with 4 Cr and 2 Ti, and corners with 6 Cr.", "The formation energy is relative to antiferromagnetic bcc Cr, ω-Ti (lower in r²SCAN than its usual form) and trigonal Te.", "The crystal lies 22 meV per atom above another structure of this formula, one from the Materials Project in space group C2/m. That structure has a formation energy of −0.611 eV per atom and 25.4 Å³ per atom, and is listed with 7 atoms in its primitive cell. On its own mesh of k-points, that structure's gap is zero in r²SCAN (a full calculation may find another magnetic order, and a gap that differs by about 1 eV). The Materials Project or the COD lists a sample in that space group."]}, "run_times": {"relaxation_and_ground_state": ["The learned potential PET-OMat, first guess at the structure, which DFT may not use (7 atoms): 11 s on 4 vCPUs (AMD EPYC).", "r²SCAN single point (7 atoms, 60 k-points, spin-polarised): 39 s on 4 vCPUs (Intel Xeon).", "r²SCAN single point, 30 runs (spin-polarised): from 8 s (7 atoms, 240 k-points, light settings) to 58 s (28 atoms, 72 k-points, light settings) on 16 vCPUs (AMD EPYC), summing to 9.3 min.", "r²SCAN relaxation, 2 runs (spin-polarised, 6 steps): 25 s (7 atoms, 240 k-points) and 55 s (14 atoms, 135 k-points) on 16 vCPUs (AMD EPYC).", "r²SCAN single point with band energies, 2 runs (7 atoms, 512 k-points, spin-polarised): 27 s (bands at 10 k-points) and 44 s (bands at 372 k-points) on 16 vCPUs (AMD EPYC).", "r²SCAN single point with density of states (7 atoms, 135 k-points, 1,080-point k-mesh for the density of states, spin-polarised): 17 s on 16 vCPUs (AMD EPYC).", "r²SCAN+SOC single point with density of states (7 atoms, 135 k-points, 1,080-point k-mesh for the density of states): 1.8 min on 16 vCPUs (Intel Xeon).", "Together these used 3.8 vCPU-hours."]}}